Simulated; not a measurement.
{"formula": "SiC", "crystal": "3C-SiC", "space_group": "F-43m", "property": "how much a point defect lowers the lattice thermal conductivity", "of": {"defect": "Sn on C's site", "site": "4c (0.25, 0.25, 0.25)", "charge": 3, "unpaired_electrons": 3, "guest's_distance_from_that_site_in_r²SCAN_Å": 0.0, "masses_amu": {"Sn": 118.7, "C": 12.0}, "1e20_per_cm3_as_percent_of_the_atoms": 0.1}, "series": ["Defects on C's site in 3C-SiC, at a charge of +3, as scatterers of heat", "Sn on C's site in 3C-SiC, at each charge, as a scatterer of heat", "Sn on C's site in different crystals, at a charge of +3, as a scatterer of heat"], "method": {"programs": "VASP 6.6.1 for the forces, phono3py 4.13 for three-phonon scattering and the Boltzmann equation, FourPhonon 1.3 for four-phonon scattering, and our own scripts for the sum over the three lowest branches, isotope scattering (by Tamura's formula), relaxations, force constants and T-matrix", "steps": ["The defect's spin and starting structure were taken from a separate search of ours in VASP, among several structures. By that search's energies in r²SCAN, set against HSE06's band edges, this is its stable charge for Fermi levels from 0 to 0.32 eV above the valence-band top, in a gap of 2.23 eV.", "It was relaxed in r²SCAN in supercells of 64 and 216 sites, and from r²SCAN's structure in HSE06 and in PBEsol in 64, each at that method's own lattice constants, in a uniform background charge, with its spin held. Since one k-point can distort a defect in the small supercell, r²SCAN relaxed it there with 4 symmetric ones, and the force that one alone then leaves was taken out of the other two methods' relaxations. Its distances and stretching constants are given for the large supercell in r²SCAN, and for the small one in the other two. ", "In each of those, force constants were calculated for the guest and its first neighbours, and for any far-moved or spin-bearing atoms and their neighbours, by moves of ±0.02 Å, with symmetry used for equivalent atoms. HSE06 and PBEsol take the change from the small supercell to the large one from r²SCAN. Further out, to about 8 Å, the change in the force constants comes from the defect's strain and the pure crystal's third-order constants.", "Each phonon's rate of scattering is the T-matrix's, which holds to all orders for one defect in an endless crystal (after Mingo and others, 2010). It's averaged over the defect's orientations, multiplied by the concentration, and added to the phonon's other rates. A rate that is given for a frequency is a weighted mean over the phonons within about 12% of it, each scaled to it as the fourth power (or within about 20% and as the square, for the pure crystal's). So near a sharp resonance it can be far from the rate at that very frequency. Mass and bonds interfere, so their separate parts don't add up to the whole. A resonance here is a frequency at which one scattering channel's phase shift rises through an odd multiple of π/2, where that channel scatters as strongly as it can. It may be sharp or very broad, and is counted only if the shift goes on by at least 0.1π before it falls back. The shifts are found with the crystal's spectrum smoothed over about 0.2% of its highest frequency, so a resonance that needs a sharper feature of that spectrum, such as a flat band's edge, isn't counted. In 200 tests on coarser grids of frequencies and wavevectors, 96% gave the same result within 3%. In the others the lowest resonance moved by up to 60%, or was found on only one grid.", "The pure crystal was relaxed in each method, at 0 K and with no thermal expansion. HSE06's was relaxed in r²SCAN with the hybrid's change in the forces and stress added, as found in a supercell of 64 atoms.", "Its harmonic force constants come from moving each atom by ±0.02 Å, in r²SCAN in a supercell of 216 atoms. HSE06's and PBEsol's are those, plus the method's own difference from r²SCAN in 64 atoms. Each supercell has one k-point, away from Γ, and a cutoff of 420 eV. The dipoles' long-range part has VASP's Born charges in PBEsol, and the electronic permittivity in r²SCAN from our DFT code. It's multiplied by 1.02 in HSE06 and 0.92 in PBEsol, as fitted to their distant force constants.", "Its third- and fourth-order constants were fitted to the forces in small, randomly shaken supercells, in r²SCAN and in PBEsol. HSE06 has no fit of its own. It takes r²SCAN's, with the third order multiplied by 1.02, the ratio of the two methods' cubic forces in one shaken supercell.", "The conductivity is the lattice's alone, with three-phonon, four-phonon and natural isotope scattering, and is a mean over directions unless one is named. Relaxation times were summed over a mesh of 29,791 wavevectors, except in the three lowest branches, which our own script summed over 6,000 distinct ones that crowd towards Γ. There the three- and four-phonon rates are interpolated, with the three-phonon ones near Γ calculated on meshes two and four times as fine. For longer waves than were calculated, both are taken to fall as the square of the frequency. What the full solution of the Boltzmann equation adds to the relaxation times' result was taken from a mesh of 9,261 wavevectors, and the tunnelling between branches was added."], "known_error": "This method missed our pass mark against measurements at 300 K. For 11 impurities that give few free carriers, r²SCAN's added thermal resistivity is typically off by a factor of 1.6, either way, where the mark was 1.5. The worst three are off by 2.5 to 3, and the conductivity itself typically by 22%. Of 21 pairs of their samples that differ clearly, 15 are in the right order. A twelfth impurity gave no result. It's much worse for dopants that give free carriers. For five in Si, 3C-SiC and GaN, the measured added resistivity is typically four times r²SCAN's, and can be far more, probably because the carriers' own scattering is left out. So these values aren't those of a crystal with that many free carriers. The change in the force constants is cut off beyond the nearest atoms, in every method alike. Against r²SCAN's own forces for a frozen sound wave, on ten dopants, that put the bonds' part of the scattering off by about 10% in the middle of the acoustic band, and by a typical factor of 1.5 (2.7 at worst) at the lowest frequencies tested, either way. Against published calculations of 12 defects, r²SCAN's added resistivity is within 40% for nine. For three shallow dopants it's about two to four times smaller than theirs, which we haven't explained."}, "results": {"r²SCAN": {"mean_conductivity_at_300_K_without_free_carriers_W_per_m_K": {"pure": 477, "1e17 per cm³": 474, "1e18 per cm³": 453, "1e19 per cm³": 356, "1e20 per cm³": 155, "1e21 per cm³": 38.1}, "defects_per_cm3_that_lower_it_by": {"a tenth": 2.5e+18, "half": 3.9e+19}, "with_1e20_defects_per_cm3": {"fall_at_300_K_percent": 68, "added_thermal_resistivity_at_300_K_m_K_per_kW": 4.4, "conductivity_at_300_K_with_part_of_the_scattering_W_per_m_K": {"the change of mass alone": 172, "the change of the bonds alone": 229}, "other_conductivities_W_per_m_K": {"at 200 K": {"pure": 921, "with_defects": 194}, "at 400 K": {"pure": 317, "with_defects": 131}, "at 600 K": {"pure": 190, "with_defects": 99.9}, "with boundaries that limit free paths to 20 nm, at 300 K": {"pure": 37.9, "with_defects": 27.7}, "with boundaries that limit free paths to 100 nm, at 300 K": {"pure": 115, "with_defects": 58.5}, "with boundaries that limit free paths to 1000 nm, at 300 K": {"pure": 282, "with_defects": 92.9}}, "below_which_half_of_the_heat_is_carried_by_relaxation_times_at_300_K": {"frequency_THz": {"pure": 5.7}, "free_path_nm": {"pure": 470}}, "mean_scattering_rates_of_phonons_at_300_K_per_ns": {"2 THz": {"by_the_defects": 2.9, "by_their_mass_alone": 1.2, "by_their_bonds_alone": 0.29, "in_the_pure_crystal": 1.9}, "3 THz": {"by_the_defects": 410, "by_their_mass_alone": 10, "by_their_bonds_alone": 1.5, "in_the_pure_crystal": 9.2}, "4 THz": {"by_the_defects": 83, "by_their_mass_alone": 80, "by_their_bonds_alone": 5.7, "in_the_pure_crystal": 8.1}, "6 THz": {"by_the_defects": 48, "by_their_mass_alone": 300, "by_their_bonds_alone": 190, "in_the_pure_crystal": 25}, "8 THz": {"by_the_defects": 150, "by_their_mass_alone": 83, "by_their_bonds_alone": 170, "in_the_pure_crystal": 28}, "12 THz": {"by_the_defects": 150, "by_their_mass_alone": 73, "by_their_bonds_alone": 130, "in_the_pure_crystal": 100}}}, "lowest_resonance": {"frequency_THz": 3.2}, "the_guest's_neighbours": [{"to": "4 Si", "distance_Å": 2.37, "stretching_constant_eV_per_Å2": 12.6}], "C's_neighbours_in_the_pure_crystal": [{"to": "4 Si", "distance_Å": 1.89, "stretching_constant_eV_per_Å2": 10.0}], "principal_stiffnesses_against_moving_that_atom_alone_eV_per_Å2": {"Sn": [18.1, 18.1, 18.1], "C in the pure crystal": [25.4, 25.4, 25.4]}}, "HSE06": {"mean_conductivity_at_300_K_without_free_carriers_W_per_m_K": {"pure": 517, "1e17 per cm³": 514, "1e18 per cm³": 492, "1e19 per cm³": 381, "1e20 per cm³": 159, "1e21 per cm³": 38.4}, "defects_per_cm3_that_lower_it_by": {"a tenth": 2.5e+18, "half": 3.6e+19}, "with_1e20_defects_per_cm3": {"fall_at_300_K_percent": 69, "added_thermal_resistivity_at_300_K_m_K_per_kW": 4.4, "conductivity_at_300_K_with_part_of_the_scattering_W_per_m_K": {"the change of mass alone": 179, "the change of the bonds alone": 231}, "other_conductivities_W_per_m_K": {"at 200 K": {"pure": 986, "with_defects": 196}, "at 400 K": {"pure": 344, "with_defects": 135}, "at 600 K": {"pure": 207, "with_defects": 105}, "with boundaries that limit free paths to 20 nm, at 300 K": {"pure": 39.1, "with_defects": 28.3}, "with boundaries that limit free paths to 100 nm, at 300 K": {"pure": 121, "with_defects": 60.1}, "with boundaries that limit free paths to 1000 nm, at 300 K": {"pure": 305, "with_defects": 96.4}}, "below_which_half_of_the_heat_is_carried_by_relaxation_times_at_300_K": {"frequency_THz": {"pure": 5.8}, "free_path_nm": {"pure": 510}}, "mean_scattering_rates_of_phonons_at_300_K_per_ns": {"2 THz": {"by_the_defects": 3.3, "by_their_mass_alone": 1.3, "by_their_bonds_alone": 0.33, "in_the_pure_crystal": 1.9}, "3 THz": {"by_the_defects": 730, "by_their_mass_alone": 10, "by_their_bonds_alone": 1.8, "in_the_pure_crystal": 8.5}, "4 THz": {"by_the_defects": 57, "by_their_mass_alone": 79, "by_their_bonds_alone": 6.7, "in_the_pure_crystal": 7.4}, "6 THz": {"by_the_defects": 49, "by_their_mass_alone": 300, "by_their_bonds_alone": 260, "in_the_pure_crystal": 22}, "8 THz": {"by_the_defects": 160, "by_their_mass_alone": 83, "by_their_bonds_alone": 180, "in_the_pure_crystal": 28}, "12 THz": {"by_the_defects": 150, "by_their_mass_alone": 72, "by_their_bonds_alone": 130, "in_the_pure_crystal": 91}}}, "lowest_resonance": {"frequency_THz": 3.1}, "the_guest's_neighbours": [{"to": "4 Si", "distance_Å": 2.37, "stretching_constant_eV_per_Å2": 13.2}], "C's_neighbours_in_the_pure_crystal": [{"to": "4 Si", "distance_Å": 1.88, "stretching_constant_eV_per_Å2": 10.5}], "principal_stiffnesses_against_moving_that_atom_alone_eV_per_Å2": {"Sn": [17.6, 17.6, 17.7], "C in the pure crystal": [26.1, 26.1, 26.1]}}, "PBEsol": {"mean_conductivity_at_300_K_without_free_carriers_W_per_m_K": {"pure": 463, "1e17 per cm³": 460, "1e18 per cm³": 441, "1e19 per cm³": 346, "1e20 per cm³": 147, "1e21 per cm³": 35.9}, "defects_per_cm3_that_lower_it_by": {"a tenth": 2.7e+18, "half": 3.8e+19}, "with_1e20_defects_per_cm3": {"fall_at_300_K_percent": 68, "added_thermal_resistivity_at_300_K_m_K_per_kW": 4.7, "conductivity_at_300_K_with_part_of_the_scattering_W_per_m_K": {"the change of mass alone": 163, "the change of the bonds alone": 209}, "other_conductivities_W_per_m_K": {"at 200 K": {"pure": 892, "with_defects": 183}, "at 400 K": {"pure": 306, "with_defects": 124}, "at 600 K": {"pure": 182, "with_defects": 94.7}, "with boundaries that limit free paths to 20 nm, at 300 K": {"pure": 37.5, "with_defects": 27.2}, "with boundaries that limit free paths to 100 nm, at 300 K": {"pure": 113, "with_defects": 57.3}, "with boundaries that limit free paths to 1000 nm, at 300 K": {"pure": 279, "with_defects": 91.5}}, "below_which_half_of_the_heat_is_carried_by_relaxation_times_at_300_K": {"frequency_THz": {"pure": 5.5}, "free_path_nm": {"pure": 510}}, "mean_scattering_rates_of_phonons_at_300_K_per_ns": {"2 THz": {"by_the_defects": 4.5, "by_their_mass_alone": 1.5, "by_their_bonds_alone": 0.38, "in_the_pure_crystal": 2.6}, "3 THz": {"by_the_defects": 890, "by_their_mass_alone": 13, "by_their_bonds_alone": 2.0, "in_the_pure_crystal": 8.7}, "4 THz": {"by_the_defects": 44, "by_their_mass_alone": 120, "by_their_bonds_alone": 8.4, "in_the_pure_crystal": 7.2}, "6 THz": {"by_the_defects": 54, "by_their_mass_alone": 220, "by_their_bonds_alone": 240, "in_the_pure_crystal": 25}, "8 THz": {"by_the_defects": 160, "by_their_mass_alone": 75, "by_their_bonds_alone": 170, "in_the_pure_crystal": 32}, "12 THz": {"by_the_defects": 170, "by_their_mass_alone": 86, "by_their_bonds_alone": 140, "in_the_pure_crystal": 100}}}, "lowest_resonance": {"frequency_THz": 3.0}, "the_guest's_neighbours": [{"to": "4 Si", "distance_Å": 2.37, "stretching_constant_eV_per_Å2": 12.4}], "C's_neighbours_in_the_pure_crystal": [{"to": "4 Si", "distance_Å": 1.89, "stretching_constant_eV_per_Å2": 10.1}], "principal_stiffnesses_against_moving_that_atom_alone_eV_per_Å2": {"Sn": [16.6, 16.6, 16.8], "C in the pure crystal": [24.3, 24.3, 24.3]}}}, "agreement": "At 300 K, 1e20 of these defects per cm³ lower the mean conductivity by 68% in r²SCAN, 69% in HSE06 and 68% in PBEsol. So the methods agree closely on the added resistivity, whose largest value is 1.07 times the smallest. Beside that of the C that it replaces, the guest's mean stiffness is 29% lower in r²SCAN, 33% lower in HSE06 and 31% lower in PBEsol. In every method the change of mass alone scatters more than that of the bonds. The lowest resonance is at 3.2 THz in r²SCAN, 3.1 THz in HSE06 and 3.0 THz in PBEsol.", "structure": {"host": {"cell_in_Å": {"r²SCAN": {"a": 4.354}, "HSE06": {"a": 4.344}, "PBEsol": {"a": 4.358}}, "sites_in_r²SCAN": [["Si", "4a", 0.0, 0.0, 0.0], ["C", "4c", 0.25, 0.25, 0.25]], "starting_structure": "a measured one from the Crystallography Open Database"}, "the_guest's_place_in_r²SCAN_as_fractions_of_the_cell": [0.25, 0.25, 0.25], "nearby_atoms_in_r²SCAN_in_Å_from_the_guest_with_x_along_a_and_y_in_the_plane_of_a_and_b": [["Sn", 0.0, 0.0, 0.0], ["Si", -1.37, -1.37, -1.37], ["Si", 1.37, -1.37, 1.37], ["Si", -1.37, 1.37, 1.37], ["Si", 1.37, 1.37, -1.37], ["C", 2.23, 2.23, 0.01], ["C", -2.23, -2.23, 0.01], ["C", -2.23, 0.01, -2.24], ["C", -0.01, 2.23, -2.23], ["C", 2.23, 0.01, 2.23], ["C", -0.01, -2.23, 2.23], ["C", 2.23, -2.23, -0.01], ["C", 0.01, -2.23, -2.24], ["C", 2.23, -0.01, -2.23], ["C", -2.23, 2.23, -0.01], ["C", -2.23, -0.01, 2.23], ["C", 0.01, 2.23, 2.23]]}, "notes": {"on all the methods": ["These values are for this defect alone, spread at random, with no clusters or precipitates. The higher concentrations may be far more than the crystal can dissolve.", "A charged defect comes with free carriers or with other defects that balance its charge, and their own scattering is left out, as is any heat that carriers conduct. For a shallow dopant, the free carriers can scatter more than the dopant does.", "The charge's pull on the ions is included only within the supercell. In 16 tests in r²SCAN, carrying it on to 11 Å by Coulomb's law typically raised the added resistivity by about 10% (from −4 to +21%), so it's probably a little low here, unless other charges screen that pull. The rates at the lowest frequencies typically rose by half, and at most nearly threefold, while some others fell. In 56 more tests it moved the lowest resonance by over 10% in about a tenth, and at most by a factor of two.", "Scattering by the defect's spin, or by its hopping between equivalent distortions, is left out.", "In r²SCAN the defect has less symmetry in the small supercell than in the large one. So where HSE06 and PBEsol split neighbours or stiffnesses that are alike in r²SCAN, that's probably their small supercell's doing.", "Spin–orbit coupling is left out.", "In r²SCAN, the added resistivity at 1e20 per cm³ changes by 7.4% without the finest mesh of wavevectors, by relaxation times.", "In the small supercell, one k-point leaves a force of up to 0.20 eV/Å in r²SCAN on the structure that was relaxed with several. So the defect feels its periodic images strongly there, and the other methods' differences from r²SCAN are less sure.", "The pure crystal's own force constants and scattering rates were calculated once beforehand, in 93 core-hours, which the runs below leave out.", "VASP prints its BRMIX warning once in a charged cell's first, rough run, since that starts from neutral atoms' density. That one is harmless."]}, "run_times": ["r²SCAN relaxation in VASP, 2 runs (64 to 216 atoms): 316 to 995 s each on 32 vCPUs (AMD EPYC).", "r²SCAN relaxation in VASP (64 atoms): 77 s on 16 vCPUs (AMD EPYC).", "r²SCAN force constants in VASP (64 atoms): 1,015 s on 16 vCPUs (AMD EPYC).", "the change in the force constants, and the supercell's stability, 4 runs: 1 to 2 s each on 4 vCPUs (AMD EPYC, Intel Xeon).", "r²SCAN force constants in VASP, 3 runs (216 atoms): 1,743 to 2,063 s each on 32 vCPUs (AMD EPYC, Intel Xeon).", "the T-matrix, and the Boltzmann equation in phono3py, 3 runs: 350 to 457 s each on 16 vCPUs (AMD EPYC, Intel Xeon).", "the scattering's phase shifts, for any resonances, 3 runs: 87 to 103 s each on 16 vCPUs (AMD EPYC, Intel Xeon).", "HSE06 relaxation in VASP (64 atoms): 559 s on 16 vCPUs (AMD EPYC).", "HSE06 single point, with the orbitals' phases, in VASP (64 atoms): 154 s on 16 vCPUs (Intel Xeon).", "HSE06 force constants in VASP, 2 runs (64 atoms): 1,446 to 2,367 s each on 16 vCPUs (AMD EPYC).", "PBEsol relaxation in VASP (64 atoms): 101 s on 16 vCPUs (AMD EPYC).", "PBEsol force constants in VASP (64 atoms): 732 s on 16 vCPUs (Intel Xeon)."]}